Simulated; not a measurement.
{"formula": "Cs4Np3O10", "space_group": "I4/mmm", "property": "orbital make-up of the electronic states", "method": {"name": "r²SCAN+U (U = 1 eV on Np), with Löwdin's projections of the states", "program": "dft", "known_error": "We haven't tested it with a U on an f shell, and without a U another choice of orbitals often changes a share by 10 to 60% of itself, and typically moves a centre by 0.1 eV, or by 0.3 for an early metal's d and 0.7 for a metal's p."}, "notes": ["The DFT code projects the states on free atoms' orbitals, made orthogonal by Löwdin's method, and our own script averages over energy, so counts and shares are approximate.", "A shell's centre is the mean energy of the middle 80% of its filled states, over all its element's atoms, and its marks are the means around their 10% and 90% points. Its count includes its share of the bonds, so a formally empty shell has one too.", "What a shell has below the lowest energy that is counted, as in the 2s bands of N, O and F, is left out, so its count can be short.", "Energies are from the valence-band top, and states are counted down to −12 eV, or −17 for Cs 5p. A shell may have gaps between its marks, so its centre is a mean and needn't be a level. Weight in a distant band can pull a mark far out, and the centre too.", "The U lowers the filled states of the shell that it acts on and raises the empty ones, so these figures depend on its size.", "In reality the 5f states of Np are much changed by spin–orbit coupling and by correlation, which are left out, so their figures are only a rough guide.", "The shares of the highest filled and the lowest empty state are means over any states that are degenerate with them. Those within 0.3 eV can differ, since a flatter band nearby can outweigh that state.", "The rest of the states lies in shells that aren't named, such as most elements' outer s, or in no orbital, as between the atoms. Most metals' empty p shells aren't projected on, so their neighbours' counts and shares take in part of that weight.", "The empty d shell of Cs isn't projected on, so the other atoms' shares take in part of that weight.", "The d shell of Np is wide enough to take in part of the neighbours' states, so its weight in the filled states can be too high.", "These states are calculated without spin–orbit coupling, which would split Cs 5p.", "The remaining notes are on the crystal's structure and ground state.", "The ground state's moments on neptunium are the spins alone, without the orbital moments that spin–orbit coupling brings. The real moments on neptunium, and their order, may be quite different, or they may vanish.", "The ground state's band edges weren't searched for again with spin–orbit coupling, so its gap with that may be too wide. The ground state's two gaps alone don't show whether spin–orbit coupling has inverted the bands.", "With spin–orbit coupling a gap in r²SCAN+U is usually too narrow, unless the bands are inverted, so it needn't be nearer the real one than the gap without.", "r²SCAN+U can choose the wrong magnetic order, or give one to a crystal that really has none."], "caution": "The crystal's structure or ground state is in some doubt; see the notes after the results.", "values": {"filled_shells": {"Cs 5p": {"electrons_per_atom": 5.9, "centre_eV": -8.13, "lower_mark_eV": -9.0, "upper_mark_eV": -6.3}, "Np 6d": {"electrons_per_atom": 1.6, "centre_eV": -4.36, "lower_mark_eV": -7.3, "upper_mark_eV": -2.7}, "Np 5f": {"electrons_per_atom": 3.7, "centre_eV": -2.37, "lower_mark_eV": -4.0, "upper_mark_eV": -0.3}, "O 2p": {"electrons_per_atom": 4.7, "centre_eV": -3.28, "lower_mark_eV": -4.9, "upper_mark_eV": -1.9}}, "shares_within_0.3_eV_of_the_valence_band_top_percent": {"Np 5f": 77, "O 2p": 19, "Np 6d": 2, "the rest": 2}, "shares_within_0.3_eV_of_the_conduction_band_bottom_percent": {"Np 5f": 91, "O 2p": 6, "Np 6d": 1, "the rest": 3}, "shares_of_the_highest_filled_state_percent": {"Np 5f": 76, "O 2p": 22, "the rest": 2}, "shares_of_the_lowest_empty_state_percent": {"Np 5f": 94, "O 2p": 3, "the rest": 3}}, "structure": {"cell": {"a": 4.386, "c": 32.835}, "sites": [["Cs", "4e", 0, 0, 0.2934], ["Cs", "4e", 0, 0, 0.432], ["Np", "2a", 0, 0, 0], ["Np", "4e", 0, 0, 0.136], ["O", "4c", 0, 0.5, 0], ["O", "4e", 0, 0, 0.077], ["O", "4e", 0, 0, 0.1937], ["O", "8g", 0, 0.5, 0.1376]], "relaxed_in": "r²SCAN+U (U = 1 eV on Np)", "starting_structure": "a guess, made by putting other elements into a known structure and scaling its cell"}, "ground_state": {"method": "r²SCAN+U", "program": "dft", "energy_above_hull_meV_per_atom": 70, "magnetic_order": "antiferromagnetic"}, "notes_on_the_results": {"notes": ["The highest energy at which Cs 5p holds most of the states is −7.30 eV, and the next band begins 1.70 eV above that.", "The remaining notes are on the crystal's structure and ground state.", "The electrons with a U may settle in several states, and this is the lowest that a search found in this cell."]}, "run_times": {"this_property": ["r²SCAN+U single point with density of states (34 atoms, 5×5×5 k-mesh, 9×9×9 k-mesh for the density of states, spin-polarised): 5.8 min on 16 vCPUs (Intel Xeon)."]}}